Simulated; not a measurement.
{"formula": "Sc6As2S", "space_group": "C2/m", "property": "orbital make-up of the electronic states", "method": {"name": "r²SCAN, with Löwdin's projections of the states", "program": "our DFT code", "known_error": "In our tests on 61 crystals, our DFT code and VASP agreed within 0.05 eV on a centre and 1 point on a share nine times in ten, but another choice of orbitals often changes a share by 10 to 60% of itself, and typically moves a centre by 0.1 eV, or by 0.3 for an early metal's d and 0.7 for a metal's p."}, "notes": ["Our DFT code projects the states on free atoms' orbitals, made orthogonal by Löwdin's method, and our own script averages over energy, so counts and shares are approximate.", "A shell's centre is the mean energy of the middle 80% of its filled states, over all its element's atoms, and its marks are the means around their 10% and 90% points. Its count includes its share of the bonds, so a formally empty shell has one too.", "Energies are from the Fermi level, and states are counted down to −17 eV. A shell may have gaps between its marks, so its centre is a mean and needn't be a level. Weight in a distant band can pull a mark far out, and the centre too.", "Densities of states are of both spins, and are converged to about 5%, except beside narrow peaks and in dips. Those at the Fermi level are averaged over about 0.1 eV, so beside a steep edge they take in its tail.", "The rest of the states lies in shells that aren't named, such as most elements' outer s, or in no orbital, as between the atoms. Most metals' empty p shells aren't projected on, so their neighbours' counts and shares take in part of that weight.", "The d shell of Sc is wide enough to take in part of the neighbours' states, so its weight in the filled states and at the Fermi level can be too high."], "caution": "The crystal's structure or ground state is in some doubt; see the notes after the results.", "structure": {"cell": {"a": 11.254, "b": 3.751, "c": 8.665, "beta": 90.43}, "sites": [["Sc", "4i", 0.0657, 0, 0.2757], ["Sc", "4i", 0.3574, 0, 0.0586], ["Sc", "4i", 0.3571, 0, 0.4474], ["As", "4i", 0.2516, 0, 0.7507], ["S", "2a", 0, 0, 0]], "relaxed_in": "r²SCAN", "starting_structure": "a calculated one from the Alexandria database"}, "values": {"filled_shells": {"Sc 3d": {"electrons_per_atom": 1.9, "centre_eV": -1.74, "lower_mark_eV": -6.2, "upper_mark_eV": -0.2}, "As 4s": {"electrons_per_atom": 1.6, "centre_eV": -11.58, "lower_mark_eV": -11.9, "upper_mark_eV": -10.2}, "As 4p": {"electrons_per_atom": 4.1, "centre_eV": -3.58, "lower_mark_eV": -5.0, "upper_mark_eV": -2.2}, "S 3p": {"electrons_per_atom": 4.7, "centre_eV": -5.65, "lower_mark_eV": -6.3, "upper_mark_eV": -3.9}}, "states_at_the_fermi_level_per_eV_per_atom": 0.61, "mean_states_per_eV_per_atom_in_ranges_from_the_fermi_level": {"−1.5 to 0 eV": 0.69, "−0.3 to 0 eV": 0.64, "0 to 0.3 eV": 0.81, "0 to 1.5 eV": 0.8}, "shares_at_the_fermi_level_percent": {"Sc 3d": 87, "As 4p": 2, "S 3p": 1, "the rest": 10}, "states_at_the_fermi_level_per_eV_per_atom_of_its_element": {"Sc 3d": 0.8, "As 4s": 0.005, "As 4p": 0.054, "S 3p": 0.032}}, "ground_state": {"method": "r²SCAN", "program": "our DFT code", "energy_above_hull_meV_per_atom": 3, "magnetic_order": "antiferromagnetic", "kind_of_order_is_decided_in_this_method": false}, "notes_on_the_results": {"notes": ["Within 1.5 eV of the Fermi level the density of states, per eV and atom and averaged over about 0.1 eV, is highest (1.00) at the upper end of that range. Within 1.5 eV of the Fermi level it is lowest (0.42) at −1.25 eV.", "The remaining notes are on the crystal's structure and ground state.", "The magnetic order is undecided, since the lowest states are too close to rank with confidence. DFT often gives a metal weak moments that the real one lacks, so this one's may not be real."]}, "run_times": {"this_property": ["Our DFT code, r²SCAN single point with density of states (18 atoms, 160 k-points, 864-point k-mesh for the density of states, spin-polarised): 2.0 min on 16 vCPUs (AMD EPYC)."]}}